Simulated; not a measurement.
{"formula": "TaTiGaC", "space_group": "P6_3/mmc", "property": "random alloy", "of": {"alloy": "(Ta1-xTix)2GaC", "x": 0.5}, "method": {"name": "r²SCAN on a special quasirandom cell of 56 atoms, at 0 K and without the entropy of mixing", "program": "The DFT code, and icet 4.0 for the arrangement", "known_error": "We have no test on such alloys, and in our tests on eight alloys of two metals, the mixing energy missed the measured or fitted one by 17 meV per atom on average, and by 48 in Cu–Au."}, "notes": ["Neither end member was found to have moments, and the cell was calculated without spin.", "The distances are means over each shared site's 3 nearest atoms."], "values": {"mixing_energy_meV_per_atom": -43.0, "interaction_parameter_eV_per_shared_site": -0.344, "formation_energy_eV_per_atom": -0.758, "density_g_per_cm3": 9.31, "volume_Å3_per_atom": 13.84, "volume_above_vegards_law_percent": -0.3, "mean_nearest_neighbour_distances_Å": {"Ta–C": 2.16, "Ti–C": 2.13}}, "structure": {"cell": {"a": 3.086, "c": 13.422}, "sites": [[{"Ta": 0.5, "Ti": 0.5}, "4f", "1/3", "2/3", 0.5888], ["Ga", "2c", "1/3", "2/3", 0.25], ["C", "2a", 0, 0, 0]], "relaxed_in": "r²SCAN", "starting_structure": "one between the relaxed Ta2GaC and Ti2GaC, both begun in the structure of Ta2GaC, which is a calculated one from the Materials Project"}, "ground_state": {"method": "r²SCAN", "program": "dft", "energy_above_hull_meV_per_atom": 7}, "notes_on_the_results": {"notes": ["Among measured and predicted phases the hull is of TiTaGaC (P6_3mc), and lies 50 meV per atom below the end members in this structure, from which the mixing energy is taken.", "The mixing energy takes the end members on the cell's own k-points, and would be −43.4 meV per atom with them on their usual meshes. In our tests on small cells of metals, the k-points left errors of up to 4 meV per atom in the mixing energy.", "The structure is the supercell's average, in Ta2GaC's symmetry, and the atoms lie up to 0.06 Å from its sites. A learned potential took the relaxation's first steps, and DFT finished it.", "The formation energy is relative to bcc Ta, ω-Ti (lower in r²SCAN than its usual form), α-Ga and graphite.", "The crystal lies 7 meV per atom above another structure of this formula, one from OQMD in space group P6_3mc. That structure has a formation energy of −0.765 eV per atom and 13.8 Å³ per atom, and is listed with 8 atoms in its primitive cell. On its own mesh of k-points, that structure's gap is zero in r²SCAN."]}, "run_times": {"this_property": ["r²SCAN single point, 12 runs (8 atoms): from 5 s (363 k-points, light settings) to 36 s (840 k-points) on 4 vCPUs, summing to 3.0 min.", "r²SCAN single point (56 atoms, 120 k-points): 3.6 min on 16 vCPUs (AMD EPYC).", "r²SCAN relaxation, 2 runs (8 atoms, 432 k-points, 6 steps): 11 to 13 s each on 4 vCPUs.", "r²SCAN relaxation (56 atoms, 60 k-points, 4 steps): 2.2 min on 16 vCPUs (AMD EPYC).", "r²SCAN single point with band energies, 2 runs (8 atoms, 507 k-points, bands at 164 k-points): 15 to 24 s each on 4 vCPUs.", "r²SCAN single point with density of states (8 atoms, 300 k-points, 2,400-point k-mesh for the density of states): 9 s on 4 vCPUs (Intel Xeon 6975P-C).", "r²SCAN+SOC single point with density of states (8 atoms, 300 k-points, 2,400-point k-mesh for the density of states): 32 s on 4 vCPUs (AMD EPYC).", "The learned potential PET-MAD, first guess at the structure, which DFT may not use (8 atoms): 12 s on 4 vCPUs (AMD EPYC).", "The learned potential PET-MAD, relaxations of the shaken end members, with the choice of their supercell (56 atoms): 28 s on 4 vCPUs (AMD EPYC).", "icet and the learned potential PET-MAD, search for a special quasirandom structure, and its relaxation to start DFT from (56 atoms): 28 s on 4 vCPUs (Intel Xeon).", "Together these used 2.0 vCPU-hours.", "Of these, the runs added for a random alloy's supercell (methods run: r²SCAN, a learned potential) used 1.9 vCPU-hours.", "A calculation may also rest on runs that weren't added for it.", "Its runs, timed or not, include those on its pure end members."]}}